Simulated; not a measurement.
{"formula": "BaBiO3", "space_group": "C2/m", "property": "surface energy and band edges", "of": {"face": "(2 0 -1)", "termination": "half a plane of Bi, with 2 O at 1.12 Å beneath it as cut"}, "method": {"name": "r²SCAN on a slab, with HSE06 for the band edges that are marked so", "program": "dft", "known_error": "In our tests on ten faces, ionisation energies were on average 0.4 eV off in HSE06 and 0.8 in r²SCAN, and up to 1.1 and 1.7 too low (MgO), and seven faces' affinities 0.3 and 0.4 eV off on average, and up to 0.9 and 1.2; the surface energy is untested."}, "notes": ["The cut leaves half of one plane on each side, and a face that ends in a whole plane can have very different values.", "The cut breaks 12.2 Ba–O (2.84 Å) and 9.1 Bi–O (2.30 Å) bonds per nm², for the two new faces together.", "The slab is bare and stoichiometric. A learned potential (PET-OMat) chose its cut and starting positions, from which r²SCAN relaxed it, with its middle held. A reconstruction may have been missed.", "The values leave out spin–orbit coupling."], "caution": "The crystal's structure or ground state is in some doubt; see the notes after the results.", "structure": {"cell": {"a": 10.641, "b": 6.15, "c": 6.207, "beta": 125.33}, "sites": [["Ba", "4i", 0.2489, 0, 0.7425], ["Bi", "2a", 0, 0, 0], ["Bi", "2d", 0, 0.5, 0.5], ["O", "4i", 0.2606, 0, 0.1886], ["O", "8j", 0.0396, 0.2577, 0.3011]], "relaxed_in": "r²SCAN", "starting_structure": "a measured one from the Crystallography Open Database", "slab": {"atoms": 80, "thickness_A": 20.1, "surface_cell": {"a": 6.17, "b": 10.67, "gamma": 90.2}}}, "values": {"surface_energy_J_per_m2": 0.72, "ionisation_energy_eV": 3.4, "electron_affinity_eV": 3.11, "ionisation_energy_hse06_eV": 3.6, "electron_affinity_hse06_eV": 2.92, "gap_at_face_eV": 0.29, "tensile_surface_stress_averaged_over_directions_N_per_m": 0.9, "outer_atoms_move_out_from_slab_middle_A": {"Bi": -0.22}}, "ground_state": {"method": "r²SCAN", "program": "dft", "energy_above_hull_meV_per_atom": 0, "magnetic_order": "none"}, "notes_on_the_results": {"notes": ["Another cut of this face gives 0.82 J/m².", "The remaining notes are on the crystal's structure and ground state.", "In r²SCAN, a gap as narrow as this crystal's is often half the real one, or less."]}, "run_times": {"this_property": ["The learned potential PET-OMat, first guess at the structure, which DFT may not use (10 atoms): 10 s on 4 vCPUs (AMD EPYC).", "The learned potential PET-OMat, screening and relaxations of candidate slabs, 3 runs (at most 128 atoms): from 87 s (1 face) to 4.3 min (12 faces) on 16 vCPUs, summing to 7.8 min.", "r²SCAN relaxation in a fixed cell, 11 runs (cell with vacuum): from 4.3 min (40 atoms, 12 k-points, 9 steps) to 53 min (80 atoms, 12 k-points, 24 steps) on 16 vCPUs, summing to 2.7 h.", "r²SCAN single point, 18 runs: from 7 s (20 atoms, 105 k-points) to 5.9 min (80 atoms, 15 k-points, cell with vacuum) on 16 vCPUs, summing to 26 min.", "r²SCAN single point (10 atoms, 220 k-points): 50 s on 4 vCPUs (Intel Xeon).", "r²SCAN single point with band energies, 4 runs (cell with vacuum): from 4.0 min (60 atoms, 20 k-points, bands at 20 k-points) to 6.5 min (80 atoms, 15 k-points, bands at 17 k-points) on 16 vCPUs, summing to 21 min.", "r²SCAN single point with band energies, 2 runs (10 atoms, bands at 1 k-point): 21 s (105 k-points) and 23 s (5×5×5 k-mesh) on 4 vCPUs (Intel Xeon).", "HSE06 single point with band energies (10 atoms, 105 k-points, bands at 7 k-points): 2.0 min on 16 vCPUs (Intel Xeon).", "HSE06 single point, 3 runs (6 k-points, cell with vacuum): from 9.0 min (40 atoms) to 2.8 h (60 atoms) on 16 vCPUs, summing to 5.4 h.", "HSE06 single point, unfinished (60 atoms, 8 k-points, cell with vacuum): 5.0 h on 16 vCPUs (Intel Xeon).", "Together these used 225 vCPU-hours.", "These runs were for 5 cuts of its faces together."]}}